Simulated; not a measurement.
{"fragment": "SiCl4", "formula": "SiCl4", "covered_by": "CH3O*, 10 in the cell, or 6.5 a nm²", "face": "TaSi₂(10-12)", "about": "Part of a network of reactions for the thermal atomic layer deposition of TaSi2 on itself. The slab was cut from the crystal at rev-vdW-DF2's lattice (a = 4.800, c = 6.586 Å), and is 7.6 Å thick, with its lowest 52% of atoms held and Si outermost. In rev-vdW-DF2 it had the lowest surface energy of 24 endings of 6 low-index faces that aren't polar, each in its smallest cell, at chemical potentials midway between those of the film's equilibria with its two neighbouring solids. In rev-vdW-DF2's tests of this slab with Cl, CO and an adatom, a finer k-mesh than the energies' moved an energy of adsorption by up to 0.009 eV (0.6%), a wider cell (where the site was the same) by 0.01 eV (0.7%), and more held layers by 0.06 eV (3.8%), where the percentages are of those energies' mean size.", "method": "Plane-wave PAW DFT in our DFT code. rev-vdW-DF2 made the structures and vibrations, from starts that learned potentials proposed, and r²SCAN+rVV10, optB88-vdW and RPBE are single points on those structures. optB88-vdW is close kin to rev-vdW-DF2, so their agreement shows little. RPBE has no dispersion, so it binds large fragments too weakly, to the slab and to each other. A star marks what is adsorbed. Energies are electronic, with no zero-point energy unless they say so. PET-MAD ran with D3 dispersion. The slab is Ta27Si60, with its lowest 45 atoms held, in a cell of 1.53 nm² by 27.5 Å, with a dipole correction. Its k-mesh is 2×2 shifted for structures and 3×3 shifted for energies, which are extrapolated from a Gaussian smearing of 0.2 eV. Each energy had a search for lower electronic states. rev-vdW-DF2's also tested for a magnet, and the other methods have spin only where it found one. In a bond or a structure the slab's atoms are marked (s) and the layer's (l), and z is from the slab's highest atom under the layer alone. Atoms count as bonded within 1.22 times the sum of their covalent radii plus 0.1 Å, and hollows of different stacking aren't told apart. Wavenumbers are with the slab held still, so by the reduced mass the stretch of a bond to one of its atoms is too low, by up to about half where that atom is much the lighter. The layer is held still too, so the stretch of a heavy atom's bond to one of its light atoms can be several times too low. The layer's copies are spectators, and whatever the equation names is added to them. Every structure has that same count, which stay whole on the slab but are arranged anew, and its energy is taken against the layer alone, as its own search arranged it, which needn't be the lowest way. What is added can squeeze the spectators into the rest of a small cell, which can cost more than on a wide face at this coverage. Only a metal atom that is added, bare or in a complex, may bond to spectators, and not if one of its ligands is their like. Any other bond to one counts as another species, and so as another step. Whether such a layer would form, or last at a process's temperature, isn't tested here.", "the_layer_alone_in_rev-vdW-DF2": {"copies_by_their_bonds": {"O to 1 Si and 1 Ta": 6, "O to 1 Si": 4}}, "known_errors": ["Against 9 binding energies of H, O and small molecules on Ru, Rh and Ir, derived from measurements, the mean absolute error was 0.33 eV (29% of the mean size) in rev-vdW-DF2, 0.49 (43%) in r²SCAN+rVV10, 0.33 (29%) in optB88-vdW and 0.29 (25%) in RPBE. In rev-vdW-DF2, all of them were too strong. RPBE's error is mostly that of NH₃ and two alkanes, which it binds too weakly or not at all. In rev-vdW-DF2, 7 differences between them of over 0.2 eV (0.61 on average) were 25% off, and 100% had the right sign. So rev-vdW-DF2 missed our pass mark (0.2 eV and 25%, with differences under 50% off and 85% right in sign). Trends between faces are barely tested. No measured case had a halogen, a precursor or a large ligand, or was on Mo or a compound.", "That check is of clean faces. Among spectators only two values were checked, water's binding among O on Ru and CO's barrier to burning among O on Rh (with 0.44 of a layer, against the measured 0.5), and the mean absolute error was 0.18 eV (20% of the mean size) in rev-vdW-DF2, 0.33 (37%) in r²SCAN+rVV10, 0.18 (21%) in optB88-vdW and 0.27 (30%) in RPBE. These are too few for a pass.", "A lower arrangement may exist. A fragment that is no step's reactant has seldom had such a start.", "Of 161 random states and tops on covered faces, a search twice as long from another seed found one lower by over 0.1 eV for 29 (18%), by 1.12 eV at most, and only a higher one for 25. It found one for 1 of the 2 that had none.", "In 14 random cases with no spin in the narrower cells, VASP's r²SCAN+rVV10 gave the saddles' heights over their two ends within 0.008 eV of this program's on average (1.0% of their mean size), and 0.04 eV at worst."], "search": "The learned potential PET-MAD relaxed 56 starts, and then 32 changes to the lowest. The starts brought the free molecule down onto the layer or into a hole in it, or took its poses from the clean face, so a lower form may lie behind a barrier. Some were set aside, as a spectator broke up (1 start). Another learned potential relaxed the lowest again. DFT relaxed 5 of the proposed structures.", "reaction": "SiCl4(g) → SiCl4*", "its_energy_eV": {"covered": {"rev-vdW-DF2": -0.31, "r²SCAN+rVV10": -0.33, "optB88-vdW": -0.44, "RPBE": 0.18, "range": "0.62 eV, 197% of their mean size (0.13 eV without RPBE)", "signs": "differ, but only by RPBE's"}, "clean": {"rev-vdW-DF2": -0.41, "r²SCAN+rVV10": -0.42, "optB88-vdW": -0.52, "RPBE": 0.22}}, "rise_from_the_clean_face_eV": {"rev-vdW-DF2": 0.11, "r²SCAN+rVV10": 0.09, "optB88-vdW": 0.08, "RPBE": -0.05, "range": "0.16 eV, of values near zero (0.03 eV without RPBE)", "signs": "differ, but only by RPBE's"}, "in_rev-vdW-DF2": {"bonded": "it lies clear of the slab", "bonded_on_the_clean_face": "no bond to the slab", "bonds_to_the_slab_Å": "none, and the nearest contact is 5.07 Å", "own_bonds_Å": {"Cl1–Si2": 2.04, "Si2–Cl3": 2.03, "Si2–Cl4": 2.04, "Si2–Cl5": 2.04}, "bader_charge_e": 0.0, "bader_charges_e": {"Cl1": -0.72, "Si2": 2.87, "Cl3": -0.71, "Cl4": -0.71, "Cl5": -0.72}, "work_function_eV": {"the_layer_alone": 3.16, "with_it": 3.22}, "wavenumbers_cm-1": "11 17 22 28 33 37 140 141 207 208 209 396 581 589 594", "to_the_nearest_spectators_Å": ["Cl3–H(l) 2.87", "Cl3–H(l) 2.93", "Cl5–H(l) 3.08"], "structure_Å": "Cl1 0.00 0.00 7.60; Si2 0.25 -0.41 5.62; Cl3 0.31 1.32 4.56; Cl4 -1.30 -1.57 4.97; Cl5 2.00 -1.43 5.37; H(l) 0.47 -0.35 2.23; H(l) -0.40 3.94 3.47; H(l) 2.89 -2.53 2.63"}, "run_times": ["a search for a fragment's layers with the learned potential PET-MAD (197 atoms): 11,168 s on 16 vCPUs (AMD EPYC).", "anneals by molecular dynamics, and relaxations with a learned potential, and not DFT (137 atoms): 53 s on one shared H100.", "relaxations with a learned potential, and not DFT, 2 runs (137 to 142 atoms): 2 s each on one shared H100.", "rev-vdW-DF2 relaxation of a slab in our DFT code, 9 runs (137 to 142 atoms): 422 to 1,145 s each on 16 vCPUs (AMD EPYC, Intel Xeon).", "rev-vdW-DF2 single point on a slab in our DFT code, with a search for lower electronic states, 4 runs (137 to 142 atoms): 42 to 926 s each on 16 vCPUs (AMD EPYC, Intel Xeon).", "a search for a fragment's poses with the learned potential PET-MAD (92 atoms): 596 s on 16 vCPUs (AMD EPYC).", "a search for a fragment's poses among spectators with the learned potential PET-MAD (142 atoms): 1,045 s on 16 vCPUs (Intel Xeon).", "r²SCAN+rVV10 single point on a slab in our DFT code, with a search for lower electronic states, 2 runs (137 to 142 atoms): 381 to 595 s each on 16 vCPUs (Intel Xeon).", "optB88-vdW single point on a slab in our DFT code, with a search for lower electronic states, 2 runs (137 to 142 atoms): 97 to 244 s each on 16 vCPUs (AMD EPYC, Intel Xeon).", "RPBE single point on a slab in our DFT code, with a search for lower electronic states, 2 runs (137 to 142 atoms): 68 to 107 s each on 16 vCPUs (AMD EPYC, Intel Xeon).", "rev-vdW-DF2 force constants of an adsorbate by finite differences in our DFT code (142 atoms): 2,205 s on 16 vCPUs (Intel Xeon)."]}